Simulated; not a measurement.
{"formula": "CoMn2SiO4", "space_group": "Cm", "property": "electronic permittivity and Born charges", "method": {"name": "HSE06 perturbation theory, with the ions held, on the structure from r²SCAN+U (U = 2.3 eV on Co and 1.7 eV on Mn), in its magnetic order", "program": "dft", "known_error": "In our tests of HSE06 on 15 magnetic insulators, beside four in which it gave no value or didn't finish, the electronic permittivity was typically 6% from the measured one, and no crystal's mean error was much over 10%, except in two compounds of Eu, whose values were 20 and 51% too high."}, "notes": ["The indices and the reflectance, at normal incidence, hold well below the gap and above the vibrations, and the polarisability is by Clausius and Mossotti's relation. A single permittivity is a mean over directions, and the single index and the reflectance follow from the mean electronic permittivity. The principal indices are listed lowest first, and the birefringence is their spread.", "Tensors have x along a and y in the plane of a and b, and a Born tensor is that of the atom at its site's listed position, with a row for each direction of the field. An element's sites are numbered in the structure's order.", "The structure's stability wasn't tested in HSE06.", "The remaining notes are on the crystal's structure and ground state.", "In our tests on oxides, the gap in r²SCAN with a U missed measured ones by 0.5 eV on average, and was about as often too wide as too narrow.", "r²SCAN+U can choose the wrong magnetic order, or give one to a crystal that really has none.", "With a U, an order of the d orbitals can distort a crystal far more than it really does."], "caution": "Some of these results are doubtful; see the notes after them.", "structure": {"cell": {"a": 7.141, "b": 6.861, "c": 5.102, "beta": 128.57}, "sites": [["Co", "2a", 0, 0, 0], ["Mn", "4b", 0.0754, 0.2159, 0.6561], ["Si", "2a", 0.5806, 0, 0.1504], ["O", "2a", 0.5943, 0, 0.4814], ["O", "2a", 0.8579, 0, 0.2771], ["O", "4b", 0.4464, 0.1927, 0.9133]], "relaxed_in": "r²SCAN+U (U = 2.3 eV on Co and 1.7 eV on Mn)", "starting_structure": "a calculated one from the Alexandria database"}, "values": {"electronic_permittivity": 5.01, "refractive_index": 2.24, "principal_refractive_indices": [2.129, 2.281, 2.3], "birefringence": 0.17, "reflectance_below_the_gap": 0.146, "electronic_polarisability_Å3_per_formula_unit": 13.3, "electronic_permittivity_tensor": [[5.27, 0, -0.13], [0, 5.2, 0], [-0.13, 0, 4.56]], "born_charges_e": [{"site": "Co", "mean": 0.51, "tensor": [[0.65, 0, 0], [0, 0.67, 0], [0, 0, 0.21]]}, {"site": "Mn", "mean": 2.26, "tensor": [[2.27, 0.29, -0.03], [0.29, 2.46, 0.12], [-0.15, -0.15, 2.04]]}, {"site": "Si", "mean": 3.38, "tensor": [[3.5, 0, 0.29], [0, 3.17, 0], [0.42, 0, 3.47]]}, {"site": "O1", "mean": -2.3, "tensor": [[-2.16, 0, 0.02], [0, -2.32, 0], [0.17, 0, -2.44]]}, {"site": "O2", "mean": -2.04, "tensor": [[-2.43, 0, -0.05], [0, -1.5, 0], [-0.05, 0, -2.2]]}, {"site": "O3", "mean": -2.03, "tensor": [[-2.05, -0.28, -0.1], [-0.42, -2.47, 0.51], [-0.12, 0.53, -1.56]]}]}, "ground_state": {"method": "r²SCAN+U", "program": "dft", "energy_above_hull_meV_per_atom": 372, "magnetic_order": "antiferromagnetic"}, "notes_on_the_results": {"notes": ["Where the gap without exact exchange is narrow or closed, as it is here, HSE06's electronic permittivity can be far off.", "The remaining notes are on the crystal's structure and ground state.", "The crystal's relaxation began in space group Fmm2 with 8 atoms in the primitive cell, and didn't keep that symmetry.", "The lowest calculated mixture of competing phases rests on the fitted energy of Co, with which that metal's compounds are usually off by 0.1 eV for each of its atoms, and seldom by over 0.3. Alloys and other metal-rich compounds of Co are left out in r²SCAN+U, and one of them might lower the mixture.", "The pattern of the opposed spins is in doubt, since the order that was lowest in rougher runs seems to lack a change of structure by which the ground state gained.", "Against the structure on which the magnetic orders were first compared, the lowest one's relaxation strains the crystal by up to 5.1% and shifts atoms by up to 0.46 Å."]}, "run_times": {"this_property": ["HSE06 single point (16 atoms, 48 k-points, spin-polarised): 6.5 min on 16 vCPUs (Intel Xeon).", "HSE06 DFPT permittivity and Born charges with their ground state (16 atoms, 48 k-points, further k-points of its own for the field's response, spin-polarised): 14 min on 32 vCPUs (Intel Xeon).", "Together these used 9.1 vCPU-hours."]}}